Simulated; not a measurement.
{"formula": "MgHf3In4", "space_group": "Pmna", "property": "plasma frequency and Fermi velocity", "method": {"name": "r²SCAN", "program": "The DFT code and BoltzTraP2 26.3.1", "known_error": "In our tests on 28 metals, its plasma frequencies missed the measured ones by 13% in the median and were mostly too high, most of all in the magnets Fe and FeSn, at 1.7 and 2.6 times the measured."}, "notes": ["BoltzTraP2 interpolated the bands from 5066 irreducible k-points. The sums over the Fermi surface are at 300 K, without spin–orbit coupling. The plasma frequency is Drude's, unscreened. All electrons are taken to have one mean free path λ, which isn't calculated. Correlations that make electrons heavier are left out."], "values": {"plasma_frequency_eV": 2.44, "rms_fermi_velocity_1e5_m_per_s": 3.16, "resistivity_times_mean_free_path_1e-16_ohm_m2": 28.2, "lowest_plasma_frequency_eV": 2.2, "highest_plasma_frequency_eV": 2.82, "resistivity_times_mean_free_path_along_best_axis_1e-16_ohm_m2": 22.2, "resistivity_times_mean_free_path_along_worst_axis_1e-16_ohm_m2": 34.9}, "structure": {"cell": {"a": 9.11, "b": 6.134, "c": 6.146}, "sites": [["Mg", "2a", 0, 0, 0], ["Hf", "2c", 0.5, 0.5, 0], ["Hf", "4g", 0.25, 0.255, 0.25], ["In", "2b", 0.5, 0, 0], ["In", "2d", 0, 0.5, 0], ["In", "4g", 0.25, 0.7478, 0.25]], "relaxed_in": "r²SCAN", "starting_structure": "a calculated one from the Alexandria database"}, "ground_state": {"method": "r²SCAN", "program": "dft", "energy_above_hull_meV_per_atom": 49, "magnetic_order": "none"}, "notes_on_the_results": {"notes": ["The plasma frequency is 2.82 eV along b, 2.25 along a and 2.20 along c, with a root mean square of 2.44. On their own k-mesh, these sums have 0.49 states per eV and atom at the Fermi level.", "The resistivity times λ is 22.2 × 10⁻¹⁶ Ω m² along b, 30.5 along a and 34.9 along c, with a harmonic mean of 28.2."]}, "run_times": {"this_property": ["r²SCAN single point with band energies, 15 runs (16 atoms, 150 k-points): from 14 s (bands at 50 k-points) to 3.0 min (bands at 1,267 k-points) on 16 vCPUs, summing to 18 min.", "BoltzTraP2, band interpolation and Boltzmann transport, 5 runs (16 atoms, 8 bands): from 2 s (50 irreducible k-points) to 16 s (1,815 irreducible k-points) on 4 vCPUs (AMD EPYC), summing to 27 s.", "BoltzTraP2, band interpolation and Boltzmann transport (16 atoms, 8 bands, 5,066 irreducible k-points): 85 s on 32 vCPUs (AMD EPYC).", "Together these used 5.6 vCPU-hours."]}}